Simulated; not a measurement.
{"formula": "Mo2N", "space_group": "I4_1/amd", "property": "stiffness", "units": {"bulk modulus": "GPa", "isotropic shear modulus": "GPa", "isotropic Young's modulus": "GPa", "elastic constant C₁₁": "GPa", "elastic constant C₁₂": "GPa", "elastic constant C₁₃": "GPa", "elastic constant C₃₃": "GPa", "elastic constant C₄₄": "GPa", "elastic constant C₆₆": "GPa"}, "notes": ["The starting structure is a measured one from the Crystallography Open Database, with 6 atoms in the primitive cell.", "The ground states with a U are in PBE+U (U = 4.38 eV on Mo).", "Each ground state has the lowest of a few collinear magnetic orders, which needn't be the real crystal's.", "A method without structure_from relaxed the crystal itself. Its time sums all of its runs on this crystal, with any search of magnetic orders. A method with structure_from starts from that ground state, whose runs its time leaves out, and so does one with relaxed_again_from, which then relaxes the crystal by its own method. Runs on elements and free atoms, which many crystals share, are mostly left out too. Machines differ, so like runs' times can differ severalfold. K-points are counted before symmetry."], "notes_on_several_methods": [{"methods": ["HSE06+D3", "PBE0", "r²SCAN0", "r²SCANh"], "note": "Those differ slightly, which adds to the error of any difference between the runs, and can by itself fail a check."}], "calculated": {"the local density approximation": [{"method": "LDA", "program": "our DFT code", "structure_from": "LDA", "calculation": "small strains", "caution": "Some of these results are doubtful; see the notes after them.", "values": {"bulk modulus": 335, "isotropic shear modulus": 117, "isotropic Young's modulus": 314, "isotropic Poisson's ratio": 0.344, "elastic constant C₁₁": 628, "elastic constant C₁₂": 172, "elastic constant C₁₃": 250, "elastic constant C₃₃": 434, "elastic constant C₄₄": 71.6, "elastic constant C₆₆": 162}, "vCPU_hours": 1.4, "longest_run": "Our DFT code, LDA relaxation in a fixed cell for the elastic constants (6 atoms, 16×16×16 k-mesh, 16 steps): 3.2 min on 16 vCPUs (Intel Xeon)", "notes_on_the_results": {"notes": ["The constants are rough, as the different strains' results disagree by up to 33 GPa."]}}], "GGAs": [{"method": "AM05", "program": "VASP 6.6.1", "structure_from": "AM05", "calculation": "small strains", "values": {"bulk modulus": 322, "isotropic shear modulus": 117, "isotropic Young's modulus": 314, "isotropic Poisson's ratio": 0.338, "elastic constant C₁₁": 609, "elastic constant C₁₂": 160, "elastic constant C₁₃": 239, "elastic constant C₃₃": 423, "elastic constant C₄₄": 73.4, "elastic constant C₆₆": 161}}, {"method": "PBE", "program": "our DFT code", "structure_from": "PBE", "calculation": "small strains", "values": {"bulk modulus": 292, "isotropic shear modulus": 95.8, "isotropic Young's modulus": 259, "isotropic Poisson's ratio": 0.352, "elastic constant C₁₁": 556, "elastic constant C₁₂": 134, "elastic constant C₁₃": 220, "elastic constant C₃₃": 380, "elastic constant C₄₄": 50.2, "elastic constant C₆₆": 149}, "vCPU_hours": 0.92, "longest_run": "Our DFT code, PBE relaxation in a fixed cell for the elastic constants (6 atoms, 16×16×16 k-mesh, 10 steps): 79 s on 16 vCPUs (AMD EPYC)"}, {"method": "PBEsol", "program": "our DFT code", "structure_from": "PBEsol", "calculation": "small strains", "caution": "Some of these results are doubtful; see the notes after them.", "values": {"bulk modulus": 322, "isotropic shear modulus": 106, "isotropic Young's modulus": 287, "isotropic Poisson's ratio": 0.352, "elastic constant C₁₁": 604, "elastic constant C₁₂": 147, "elastic constant C₁₃": 248, "elastic constant C₃₃": 416, "elastic constant C₄₄": 59.3, "elastic constant C₆₆": 158}, "vCPU_hours": 0.51, "longest_run": "Our DFT code, PBEsol relaxation in a fixed cell for the elastic constants (6 atoms, 16×16×16 k-mesh, 9 steps): 53 s on 16 vCPUs (AMD EPYC)", "notes_on_the_results": {"notes": ["The constants are rough, as the different strains' results disagree by up to 49 GPa."]}}], "GGAs with dispersion forces": [{"method": "BEEF-vdW", "program": "VASP 6.6.1", "structure_from": "BEEF-vdW", "calculation": "small strains", "caution": "Some of these results are doubtful; see the notes after them.", "values": {"bulk modulus": 292, "isotropic shear modulus": 90.8, "isotropic Young's modulus": 247, "isotropic Poisson's ratio": 0.359, "elastic constant C₁₁": 533, "elastic constant C₁₂": 129, "elastic constant C₁₃": 233, "elastic constant C₃₃": 374, "elastic constant C₄₄": 48.6, "elastic constant C₆₆": 147}, "notes_on_the_results": {"notes": ["The constants are rough, as the different strains' results disagree by up to 54 GPa."]}}, {"method": "optB86b-vdW", "program": "VASP 6.6.1", "structure_from": "optB86b-vdW", "calculation": "small strains", "caution": "Some of these results are doubtful; see the notes after them.", "values": {"bulk modulus": 312, "isotropic shear modulus": 98.7, "isotropic Young's modulus": 268, "isotropic Poisson's ratio": 0.357, "elastic constant C₁₁": 571, "elastic constant C₁₂": 150, "elastic constant C₁₃": 243, "elastic constant C₃₃": 404, "elastic constant C₄₄": 54.1, "elastic constant C₆₆": 152}, "notes_on_the_results": {"notes": ["The constants are rough, as the different strains' results disagree by up to 45 GPa."]}}, {"method": "optB88-vdW", "program": "VASP 6.6.1", "structure_from": "optB88-vdW", "calculation": "small strains", "caution": "Some of these results are doubtful; see the notes after them.", "values": {"bulk modulus": 300, "isotropic shear modulus": 88.9, "isotropic Young's modulus": 243, "isotropic Poisson's ratio": 0.365, "elastic constant C₁₁": 541, "elastic constant C₁₂": 143, "elastic constant C₁₃": 239, "elastic constant C₃₃": 384, "elastic constant C₄₄": 45.9, "elastic constant C₆₆": 146}, "notes_on_the_results": {"notes": ["The constants are rough, as the different strains' results disagree by up to 51 GPa."]}}, {"method": "PBE+D3", "program": "our DFT code", "structure_from": "PBE+D3", "calculation": "small strains", "caution": "Some of these results are doubtful; see the notes after them.", "values": {"bulk modulus": 317, "isotropic shear modulus": 101, "isotropic Young's modulus": 275, "isotropic Poisson's ratio": 0.356, "elastic constant C₁₁": 588, "elastic constant C₁₂": 150, "elastic constant C₁₃": 245, "elastic constant C₃₃": 413, "elastic constant C₄₄": 54.6, "elastic constant C₆₆": 157}, "vCPU_hours": 1.1, "longest_run": "Our DFT code, PBE+D3 relaxation in a fixed cell for the elastic constants (6 atoms, 16×16×16 k-mesh, 12 steps): 2.4 min on 16 vCPUs (Intel Xeon)", "notes_on_the_results": {"notes": ["The constants are rough, as the different strains' results disagree by up to 42 GPa."]}}, {"method": "rev-vdW-DF2", "program": "VASP 6.6.1", "structure_from": "rev-vdW-DF2", "calculation": "small strains", "caution": "Some of these results are doubtful; see the notes after them.", "values": {"bulk modulus": 310, "isotropic shear modulus": 99.2, "isotropic Young's modulus": 269, "isotropic Poisson's ratio": 0.355, "elastic constant C₁₁": 568, "elastic constant C₁₂": 150, "elastic constant C₁₃": 241, "elastic constant C₃₃": 401, "elastic constant C₄₄": 55.2, "elastic constant C₆₆": 152}, "notes_on_the_results": {"notes": ["The constants are rough, as the different strains' results disagree by up to 44 GPa."]}}, {"method": "revPBE+D3", "program": "our DFT code", "structure_from": "revPBE+D3", "calculation": "small strains", "values": {"bulk modulus": 325, "isotropic shear modulus": 105, "isotropic Young's modulus": 285, "isotropic Poisson's ratio": 0.354, "elastic constant C₁₁": 615, "elastic constant C₁₂": 157, "elastic constant C₁₃": 240, "elastic constant C₃₃": 437, "elastic constant C₄₄": 53.3, "elastic constant C₆₆": 162}, "vCPU_hours": 0.55, "longest_run": "Our DFT code, revPBE+D3 relaxation in a fixed cell for the elastic constants (6 atoms, 16×16×16 k-mesh, 7 steps): 38 s on 16 vCPUs (AMD EPYC)"}, {"method": "rVV10", "program": "VASP 6.6.1", "structure_from": "rVV10", "calculation": "small strains", "caution": "Some of these results are doubtful; see the notes after them.", "values": {"bulk modulus": 286, "isotropic shear modulus": 82.4, "isotropic Young's modulus": 225, "isotropic Poisson's ratio": 0.369, "elastic constant C₁₁": 510, "elastic constant C₁₂": 138, "elastic constant C₁₃": 230, "elastic constant C₃₃": 363, "elastic constant C₄₄": 41.2, "elastic constant C₆₆": 143}, "notes_on_the_results": {"notes": ["The constants are rough, as the different strains' results disagree by up to 44 GPa."]}}, {"method": "vdW-DF-cx", "program": "VASP 6.6.1", "structure_from": "vdW-DF-cx", "calculation": "small strains", "caution": "Some of these results are doubtful; see the notes after them.", "values": {"bulk modulus": 320, "isotropic shear modulus": 103, "isotropic Young's modulus": 280, "isotropic Poisson's ratio": 0.354, "elastic constant C₁₁": 592, "elastic constant C₁₂": 154, "elastic constant C₁₃": 247, "elastic constant C₃₃": 417, "elastic constant C₄₄": 57.3, "elastic constant C₆₆": 156}, "notes_on_the_results": {"notes": ["The constants are rough, as the different strains' results disagree by up to 43 GPa."]}}, {"method": "vdW-DF2", "program": "VASP 6.6.1", "structure_from": "vdW-DF2", "calculation": "small strains", "caution": "Some of these results are doubtful; see the notes after them.", "values": {"bulk modulus": 254, "isotropic shear modulus": 59.2, "isotropic Young's modulus": 165, "isotropic Poisson's ratio": 0.392, "elastic constant C₁₁": 432, "elastic constant C₁₂": 124, "elastic constant C₁₃": 214, "elastic constant C₃₃": 320, "elastic constant C₄₄": 22.6, "elastic constant C₆₆": 128}, "notes_on_the_results": {"notes": ["The constants are rough, as the different strains' results disagree by up to 52 GPa."]}}, {"method": "vdW-DF3-opt2", "program": "VASP 6.6.1", "structure_from": "vdW-DF3-opt2", "calculation": "small strains", "caution": "Some of these results are doubtful; see the notes after them.", "values": {"bulk modulus": 312, "isotropic shear modulus": 100, "isotropic Young's modulus": 272, "isotropic Poisson's ratio": 0.355, "elastic constant C₁₁": 574, "elastic constant C₁₂": 151, "elastic constant C₁₃": 242, "elastic constant C₃₃": 404, "elastic constant C₄₄": 56.1, "elastic constant C₆₆": 153}, "notes_on_the_results": {"notes": ["The constants are rough, as the different strains' results disagree by up to 44 GPa."]}}], "meta-GGAs": [{"method": "LAK", "program": "VASP 6.6.1", "structure_from": "LAK", "calculation": "small strains", "values": {"bulk modulus": 295, "isotropic shear modulus": 88.4, "isotropic Young's modulus": 241, "isotropic Poisson's ratio": 0.364, "elastic constant C₁₁": 545, "elastic constant C₁₂": 150, "elastic constant C₁₃": 216, "elastic constant C₃₃": 410, "elastic constant C₄₄": 38.1, "elastic constant C₆₆": 159}}, {"method": "MS2", "program": "VASP 6.6.1", "structure_from": "MS2", "calculation": "small strains", "caution": "Some of these results are doubtful; see the notes after them.", "values": {"bulk modulus": 325, "isotropic shear modulus": 93.8, "isotropic Young's modulus": 257, "isotropic Poisson's ratio": 0.368, "elastic constant C₁₁": 599, "elastic constant C₁₂": 153, "elastic constant C₁₃": 250, "elastic constant C₃₃": 431, "elastic constant C₄₄": 42.1, "elastic constant C₆₆": 161}, "notes_on_the_results": {"notes": ["The constants are rough, as the different strains' results disagree by up to 39 GPa."]}}, {"method": "OFR2", "program": "VASP 6.6.1", "structure_from": "OFR2", "calculation": "small strains", "caution": "Some of these results are doubtful; see the notes after them.", "values": {"bulk modulus": 321, "isotropic shear modulus": 91.8, "isotropic Young's modulus": 251, "isotropic Poisson's ratio": 0.369, "elastic constant C₁₁": 564, "elastic constant C₁₂": 161, "elastic constant C₁₃": 257, "elastic constant C₃₃": 417, "elastic constant C₄₄": 46.2, "elastic constant C₆₆": 156}, "notes_on_the_results": {"notes": ["The constants are rough, as the different strains' results disagree by up to 51 GPa."]}}, {"method": "revTPSS", "program": "VASP 6.6.1", "structure_from": "revTPSS", "calculation": "small strains", "caution": "Some of these results are doubtful; see the notes after them.", "values": {"bulk modulus": 319, "isotropic shear modulus": 101, "isotropic Young's modulus": 275, "isotropic Poisson's ratio": 0.357, "elastic constant C₁₁": 604, "elastic constant C₁₂": 146, "elastic constant C₁₃": 243, "elastic constant C₃₃": 417, "elastic constant C₄₄": 51.7, "elastic constant C₆₆": 157}, "notes_on_the_results": {"notes": ["The constants are rough, as the different strains' results disagree by up to 38 GPa."]}}, {"method": "r²SCAN", "program": "our DFT code", "structure_from": "r²SCAN", "calculation": "small strains", "caution": "Some of these results are doubtful; see the notes after them.", "values": {"bulk modulus": 320, "isotropic shear modulus": 92.0, "isotropic Young's modulus": 252, "isotropic Poisson's ratio": 0.369, "elastic constant C₁₁": 561, "elastic constant C₁₂": 159, "elastic constant C₁₃": 255, "elastic constant C₃₃": 420, "elastic constant C₄₄": 45.3, "elastic constant C₆₆": 162}, "vCPU_hours": 1.7, "longest_run": "Our DFT code, r²SCAN relaxation in a fixed cell for the elastic constants (6 atoms, 16×16×16 k-mesh, 4 steps): 3.9 min on 4 vCPUs (Intel Xeon Platinum 8488C)", "notes_on_the_results": {"notes": ["The constants are rough, as the different strains' results disagree by up to 47 GPa."]}}, {"method": "r²SCAN", "program": "VASP 6.6.1", "structure_from": "r²SCAN", "calculation": "small strains", "caution": "Some of these results are doubtful; see the notes after them.", "values": {"bulk modulus": 320, "isotropic shear modulus": 94.5, "isotropic Young's modulus": 258, "isotropic Poisson's ratio": 0.365, "elastic constant C₁₁": 565, "elastic constant C₁₂": 161, "elastic constant C₁₃": 252, "elastic constant C₃₃": 425, "elastic constant C₄₄": 47.4, "elastic constant C₆₆": 163}, "notes_on_the_results": {"notes": ["The constants are rough, as the different strains' results disagree by up to 40 GPa."]}}, {"method": "r²SCAN+D3", "program": "our DFT code", "structure_from": "r²SCAN+D3", "calculation": "small strains", "caution": "Some of these results are doubtful; see the notes after them.", "values": {"bulk modulus": 328, "isotropic shear modulus": 97.6, "isotropic Young's modulus": 266, "isotropic Poisson's ratio": 0.364, "elastic constant C₁₁": 586, "elastic constant C₁₂": 165, "elastic constant C₁₃": 253, "elastic constant C₃₃": 437, "elastic constant C₄₄": 48.0, "elastic constant C₆₆": 166}, "vCPU_hours": 1.0, "longest_run": "Our DFT code, r²SCAN+D3 relaxation in a fixed cell for the elastic constants (6 atoms, 16×16×16 k-mesh, 9 steps): 1.7 min on 16 vCPUs (AMD EPYC)", "notes_on_the_results": {"notes": ["The constants are rough, as the different strains' results disagree by up to 34 GPa."]}}, {"method": "r²SCAN+D4", "program": "our DFT code", "structure_from": "r²SCAN+D4", "calculation": "small strains", "caution": "Some of these results are doubtful; see the notes after them.", "values": {"bulk modulus": 325, "isotropic shear modulus": 96.9, "isotropic Young's modulus": 265, "isotropic Poisson's ratio": 0.364, "elastic constant C₁₁": 578, "elastic constant C₁₂": 163, "elastic constant C₁₃": 255, "elastic constant C₃₃": 432, "elastic constant C₄₄": 48.7, "elastic constant C₆₆": 165}, "vCPU_hours": 1.0, "longest_run": "Our DFT code, r²SCAN+D4 relaxation in a fixed cell for the elastic constants (6 atoms, 16×16×16 k-mesh, 10 steps): 89 s on 16 vCPUs (AMD EPYC)", "notes_on_the_results": {"notes": ["The constants are rough, as the different strains' results disagree by up to 38 GPa."]}}, {"method": "r²SCAN+rVV10", "program": "our DFT code", "structure_from": "r²SCAN+rVV10", "calculation": "small strains", "caution": "Some of these results are doubtful; see the notes after them.", "values": {"bulk modulus": 326, "isotropic shear modulus": 96.9, "isotropic Young's modulus": 264, "isotropic Poisson's ratio": 0.365, "elastic constant C₁₁": 581, "elastic constant C₁₂": 165, "elastic constant C₁₃": 253, "elastic constant C₃₃": 434, "elastic constant C₄₄": 48.0, "elastic constant C₆₆": 165}, "vCPU_hours": 1.0, "longest_run": "Our DFT code, r²SCAN+rVV10 relaxation in a fixed cell for the elastic constants (6 atoms, 16×16×16 k-mesh, 10 steps): 1.7 min on 16 vCPUs (AMD EPYC)", "notes_on_the_results": {"notes": ["The constants are rough, as the different strains' results disagree by up to 34 GPa."]}}, {"method": "SCAN", "program": "VASP 6.6.1", "structure_from": "SCAN", "calculation": "small strains", "caution": "Some of these results are doubtful; see the notes after them.", "values": {"bulk modulus": 328, "isotropic shear modulus": 97.5, "isotropic Young's modulus": 266, "isotropic Poisson's ratio": 0.365, "elastic constant C₁₁": 583, "elastic constant C₁₂": 166, "elastic constant C₁₃": 252, "elastic constant C₃₃": 452, "elastic constant C₄₄": 47.0, "elastic constant C₆₆": 166}, "notes_on_the_results": {"notes": ["The constants are rough, as the different strains' results disagree by up to 30 GPa."]}}], "functionals with a Hubbard U": [{"method": "PBE+U", "program": "our DFT code", "structure_from": "PBE+U", "calculation": "small strains", "magnetic_order_of_its_ground_state": "antiferromagnetic", "values": {"bulk modulus": 117, "isotropic shear modulus": 91.3, "isotropic Young's modulus": 218, "isotropic Poisson's ratio": 0.191, "elastic constant C₁₁": 262, "elastic constant C₁₂": 67.3, "elastic constant C₁₃": 31.0, "elastic constant C₃₃": 274, "elastic constant C₄₄": 81.9, "elastic constant C₆₆": 77.6}, "vCPU_hours": 3.4, "longest_run": "Our DFT code, PBE+U relaxation in a fixed cell for the elastic constants (6 atoms, 15×15×15 k-mesh, spin-polarised, 5 steps): 6.2 min on 16 vCPUs (Intel Xeon)"}], "hybrid functionals": [{"method": "HSE06+D3", "program": "our DFT code", "structure_from": "HSE06+D3", "calculation": "small strains in HSE06", "notes": ["Our DFT code strained the relaxed crystal in HSE06+D3. Its stresses are corrected for a coarse k-mesh by runs of r²SCAN+rVV10."], "caution": "Some of these results are doubtful; see the notes after them.", "values": {"bulk modulus": 368, "isotropic shear modulus": 121, "isotropic Young's modulus": 327, "isotropic Poisson's ratio": 0.352, "elastic constant C₁₁": 687, "elastic constant C₁₂": 168, "elastic constant C₁₃": 279, "elastic constant C₃₃": 494, "elastic constant C₄₄": 63.9, "elastic constant C₆₆": 189}, "vCPU_hours": 17, "longest_run": "Our DFT code, HSE06+D3 single point for the elastic constants (6 atoms, 245 k-points): 48 min on 16 vCPUs (Intel Xeon)", "notes_on_the_results": {"notes": ["The constants are rough, as the different strains' results disagree by up to 43 GPa.", "With 245 k-points on the coarse mesh in place of 216, the bulk and shear moduli are 367 and 122 GPa, and single strains' stiffnesses move by up to 4%."]}}, {"method": "PBE0", "program": "our DFT code", "structure_from": "PBE0", "calculation": "small strains in a hybrid", "notes": ["Our DFT code strained the relaxed crystal in PBE0. Its stresses are corrected for a coarse k-mesh by runs of r²SCAN.", "With unscreened exchange a metal's shear constants may be further off."], "caution": "Some of these results are doubtful; see the notes after them.", "values": {"bulk modulus": 342, "isotropic shear modulus": 114, "isotropic Young's modulus": 308, "isotropic Poisson's ratio": 0.35, "elastic constant C₁₁": 616, "elastic constant C₁₂": 170, "elastic constant C₁₃": 276, "elastic constant C₃₃": 420, "elastic constant C₄₄": 72.6, "elastic constant C₆₆": 178}, "vCPU_hours": 10, "longest_run": "Our DFT code, PBE0 single point for the elastic constants (6 atoms, 245 k-points): 24 min on 16 vCPUs (AMD EPYC)", "notes_on_the_results": {"notes": ["The constants are rough, as the different strains' results disagree by up to 36 GPa.", "With 245 k-points on the coarse mesh in place of 216, the bulk and shear moduli are 341 and 116 GPa, and single strains' stiffnesses move by up to 13%."]}}, {"method": "r²SCAN0", "program": "our DFT code", "structure_from": "r²SCAN0", "calculation": "small strains in a hybrid", "notes": ["Our DFT code strained the relaxed crystal in r²SCAN0. Its stresses are corrected for a coarse k-mesh by runs of r²SCAN.", "With unscreened exchange a metal's shear constants may be further off."], "caution": "Some of these results are doubtful; see the notes after them.", "values": {"bulk modulus": 354, "isotropic shear modulus": 100, "isotropic Young's modulus": 275, "isotropic Poisson's ratio": 0.371, "elastic constant C₁₁": 606, "elastic constant C₁₂": 179, "elastic constant C₁₃": 299, "elastic constant C₃₃": 430, "elastic constant C₄₄": 55.5, "elastic constant C₆₆": 185}, "vCPU_hours": 13, "longest_run": "Our DFT code, r²SCAN0 single point for the elastic constants (6 atoms, 245 k-points): 28 min on 16 vCPUs (AMD EPYC)", "notes_on_the_results": {"notes": ["The constants are rough, as the different strains' results disagree by up to 53 GPa.", "With 245 k-points on the coarse mesh in place of 216, the bulk and shear moduli are 353 and 106 GPa, and single strains' stiffnesses move by up to 25%."]}}, {"method": "r²SCANh", "program": "our DFT code", "structure_from": "r²SCANh", "calculation": "small strains in a hybrid", "notes": ["Our DFT code strained the relaxed crystal in r²SCANh. Its stresses are corrected for a coarse k-mesh by runs of r²SCAN.", "With unscreened exchange a metal's shear constants may be further off."], "caution": "Some of these results are doubtful; see the notes after them.", "values": {"bulk modulus": 333, "isotropic shear modulus": 97.0, "isotropic Young's modulus": 265, "isotropic Poisson's ratio": 0.367, "elastic constant C₁₁": 584, "elastic constant C₁₂": 162, "elastic constant C₁₃": 270, "elastic constant C₃₃": 428, "elastic constant C₄₄": 49.9, "elastic constant C₆₆": 170}, "vCPU_hours": 5.4, "longest_run": "Our DFT code, r²SCANh relaxation in a fixed cell for the elastic constants (6 atoms, 6×6×6 k-mesh, 10 steps): 5.8 min on 16 vCPUs (AMD EPYC)", "notes_on_the_results": {"notes": ["The constants are rough, as the different strains' results disagree by up to 52 GPa.", "With 245 k-points on the coarse mesh in place of 216, the bulk and shear moduli are 333 and 99.8 GPa, and single strains' stiffnesses move by up to 6%."]}}], "the RPA": [{"method": "RPA", "program": "VASP 6.6.1; our DFT code", "structure_from": "r²SCAN", "calculation": "the RPA on the bulk modulus", "uncertainty_of_the_calculation": {"bulk modulus": 18}, "values": {"bulk modulus": 304}}]}, "without_a_value": [{"methods": ["AFQMC on the volume, on r²SCAN in our DFT code"], "why": "Our set-up doesn't run it: As it's set up here, AFQMC walks closed shells at one k-point, so it takes only an insulator without moments, and this crystal isn't one."}, {"methods": ["small strains, on RPBE in our DFT code"], "why": "It ran, and gave no value of this that we count. Its report says: Stiffness: no reliable result. Two cells with opposite strains lie on average 2.57 meV per atom lower than they would if their stress were linear in the strain, so the stresses give no reliable elastic constants. That happens where a strain of that size tips the atoms towards another arrangement."}, {"methods": ["small strains, on revPBE in our DFT code"], "why": "It ran, and gave no value of this that we count. Its report says: Stiffness: no reliable result. Two cells with opposite strains lie on average 2.40 meV per atom lower than they would if their stress were linear in the strain, so the stresses give no reliable elastic constants. That happens where a strain of that size tips the atoms towards another arrangement."}, {"methods": ["small strains, on BLYP in our DFT code"], "why": "It ran, and gave no value of this that we count. Its report says: Stiffness: no reliable result. Two cells with opposite strains lie on average 3.51 meV per atom lower than they would if their stress were linear in the strain, so the stresses give no reliable elastic constants. That happens where a strain of that size tips the atoms towards another arrangement."}, {"methods": ["small strains in HSE06, on HSE06 in our DFT code"], "why": "It ran, and gave no value of this that we count. Its report says: There are no elastic constants in HSE06. A strained cell's energy doesn't fit a stress that is linear in the strain, as happens near an instability. That was in r²SCAN at HSE06's lattice, where the cells are first relaxed, so none was run in HSE06."}, {"methods": ["small strains in a hybrid, on HSEsol in our DFT code"], "why": "It ran, and gave no value of this that we count. Its report says: There are no elastic constants in HSEsol. A strained cell's energy doesn't fit a stress that is linear in the strain, as happens near an instability. That was in r²SCAN at HSEsol's lattice, where the cells are first relaxed, so none was run in HSEsol."}, {"methods": ["small strains in a hybrid, on B3LYP in our DFT code"], "why": "It ran, and gave no value of this that we count. Its report says: There are no elastic constants in B3LYP. A strained cell's energy doesn't fit a stress that is linear in the strain, as happens near an instability. That was in r²SCAN at B3LYP's lattice, where the cells are first relaxed, so none was run in B3LYP."}, {"methods": ["quasi-harmonic phonons (functional: r2SCAN), on r²SCAN in our DFT code", "quasi-harmonic phonons (functional: PBEsol), on r²SCAN in our DFT code"], "why": "It ran, and gave no value of this that we count."}, {"methods": ["quasi-harmonic phonons in a learned potential (potential: PET-MAD), on r²SCAN in our DFT code"], "why": "It ran, and gave no value of this that we count. Its report says: Thermal expansion, quasi-harmonic to first order, in the learned potential PET-MAD, which learned r²SCAN: not settled, since on a structure that the potential relaxed and DFT didn't, the crystal's phonons, averaged over its pulls and pushes, have an imaginary mode of 75i cm⁻¹ at q = (0.03, 0.03, 1), which has 73% of its kinetic energy on Mo. It may be unstable, or turn so under a slight strain, but a potential can also invent such a mode."}, {"methods": ["quasi-harmonic phonons in a learned potential (potential: PET-OMAD), on r²SCAN in our DFT code"], "why": "It ran, and gave no value of this that we count. Its report says: Thermal expansion, quasi-harmonic to first order, in the learned potential PET-OMAD, which learned PBEsol: not settled, since on a structure that the potential relaxed and DFT didn't, the crystal's phonons, averaged over its pulls and pushes, have an imaginary mode of 69i cm⁻¹ at q = (0.03, 0.03, 0), which has 94% of its kinetic energy on Mo. It may be unstable, or turn so under a slight strain, but a potential can also invent such a mode."}, {"methods": ["quasi-harmonic phonons in a learned potential (potential: PET-OMat), on r²SCAN in our DFT code"], "why": "It ran, and gave no value of this that we count. Its report says: Thermal expansion, quasi-harmonic to first order, in the learned potential PET-OMat, which learned PBE: not settled, since on a structure that the potential relaxed and DFT didn't, the crystal's phonons, averaged over its pulls and pushes, have an imaginary mode of 66i cm⁻¹ at q = (0.03, 0.03, 0), which has 93% of its kinetic energy on Mo. It may be unstable, or turn so under a slight strain, but a potential can also invent such a mode."}]}